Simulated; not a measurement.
{"property": "binding of a point defect to a dislocation", "host": "GaN", "host_structure": "wurtzite", "dislocation": "threading edge (a-type) dislocation", "burgers_vector": "1/3⟨11-20⟩, 3.18 Å long", "line": "[0001]", "glide_plane": "{1-100}", "form": "8 ring (rings as seen along the line), which in r²SCAN lies 0.12 eV/Å above the lowest form found", "defect": "Mn in place of Ga", "series": ["Substitutes for Ga, and its vacancy, at the threading edge (a-type) dislocation (8 ring) in GaN, by defect", "Mn in place of Ga at the dislocations of GaN, by dislocation"], "definition": "The defect's energy in the perfect crystal less that at its best place found at the core, each over the same cell without it, so that a positive value means attraction. The defect is defined by the atoms added and removed, and may take any shape. The main value has the Fermi level at the middle of each method's own gap, and on each side the charge that HSE06 makes stable there, among those found. The cores' own bands keep their filling.", "cell": "A periodic cell of 680 atoms, 10.4 Å long along the line, has two straight dislocations of opposite sign. Each lies 18 Å from the nearest other, and the cell was strained to cancel its mean stress, except along the line. One dislocation takes the defect.", "method": "Plane-wave PAW DFT in our DFT code, at 0 K, with no vibrations or spin–orbit coupling. Every run has a cutoff of 330 eV (the middle of its fade, and below the program's default for many elements) and Gaussian smearing of 0.01 eV. r²SCAN relaxed the structures, at its own lattice. The values in HSE06 and a dielectric-dependent r²SCAN hybrid (18.4% exact exchange, which is 1/ε∞ in r²SCAN) are single points on those. Each supercell's energy follows our DFT code's search for lower electronic states, magnetic ones included. The reference is a perfect supercell of 672 atoms with the same length along the line. Forces are under 0.02 eV/Å, at the k-point (¼, ¼, ¼). Charged cells have Kumagai and Oba's correction, with r²SCAN's static permittivity (a mean of 9.9), and the two cells are aligned by the potential at the atoms farthest from the cores. A charge counts only where our own test finds its carriers bound to the defect, and not spread through the cell or along a core. A carrier that only a hybrid's own relaxation would trap is missed.", "search": "At the core the learned potential PET-OMat made 61 relaxations, from unlike sites and from random leaps. At each charge of the main search another learned potential relaxed 41 starts. DFT relaxed 24 structures: the lowest of those and some sites picked for their strain or bonding, and at other charges its own lowest. The perfect crystal was searched likewise, with 6 in DFT.", "known_errors": "This kind of calculation missed its small check against measurements. In Si, r²SCAN binds neutral O 44% and neutral B 90% more strongly than measured, and neutral Au 53% more weakly, though measurements average over sites. A weaker check of sites, mostly against images of nitride alloys, passed with 9 of 10: in eight cases in GaN, AlN and diamond (four from one experiment) r²SCAN puts the solute on the observed side of the core, as its size alone would, and in GaN it picks the dislocation that gathers more Al, but not the one that gathers more Mg. Binding energies in other hosts, and the charge levels, are unchecked. In 15 repeats, a cell with 1.8 times the atoms changed r²SCAN's binding by 0.025 eV (3%) on average, and by up to 0.08 eV (20%) for a charged dopant in GaAs. In 5, a longer line changed it by 0.016 eV (1%) on average. In 29 random cases, two searches from different seeds, one twice as wide and neither with exchanges of atoms, gave main values within 0.05 eV in 25. For a vacancy and an interstitial in SiC they differed by 0.6 and 0.7 eV (19 and 66%). In 6 cases the energy at some charge differed by over 0.1 eV, so the other charges and the levels are less sure. On 67 bindings in 14 semiconductors, r²SCAN in VASP differed by 0.024 eV (2%) on average, and at most by 0.18 eV (43%), for Cu in InP. That leaves out five in which VASP ended in another spin state, and those in which it gave no value. In 58 tests of r²SCAN, PBEsol and RPBE on small cells, these settings gave forces within 0.5% of those at 600 eV with the default cores.", "doubts": ["Some of these results are doubtful; see the notes after them."], "charge": {"at_the_core": -1, "in_the_perfect_crystal": 0}, "binding_energy_eV": {"r²SCAN": 1.12, "HSE06": 1.36, "dielectric-dependent r²SCAN hybrid": 1.53}, "by_charge": {"+2": {"r²SCAN at the core": "leaves holes in a band", "r²SCAN in the perfect crystal": "4 N at 1.81–1.82 Å, 2.0 μB"}, "+1": {"r²SCAN at the core": "3 N at 1.74–1.81 Å, 3.0 μB", "r²SCAN in the perfect crystal": "4 N at 1.88–1.91 Å, 3.0 μB", "binding_eV": {"r²SCAN": 1.83, "HSE06": 1.85}}, "0": {"r²SCAN at the core": "4 N at 1.93–2.19 Å, 4.0 μB", "r²SCAN in the perfect crystal": "4 N at 1.92–2.01 Å, 4.0 μB", "binding_eV": {"r²SCAN": 1.28, "HSE06": 1.23}}, "−1": {"r²SCAN at the core": "4 N at 2.12–2.31 Å, 5.0 μB", "r²SCAN in the perfect crystal": "4 N at 2.06–2.07 Å, 5.0 μB", "binding_eV": {"r²SCAN": 1.36, "HSE06": 1.38}}, "−2": {"r²SCAN at the core": "changes the other dislocation's bonds, probably by passing carriers to it", "r²SCAN in the perfect crystal": "leaves electrons in a band"}}, "charge_levels": {"about": "Transitions between the charges that count, in eV above the perfect crystal's valence edge, so with no shallow, hydrogen-like ones. HSE06 has only the charges that r²SCAN makes stable, or nearly so, in or near its gap, at the core or in the crystal. The core's are given only within the window in which the clean core stays neutral, as judged by the clean array's bands and by opening or forming a bond to trap two carriers, with like trials of one. Here it's narrowed by a deeper trap, which separate runs found by relaxing a guest's charged form without the guest.", "r²SCAN": {"crystal's_gap": 2.37, "in_the_perfect_crystal": {"+2/+1": 0.42, "+1/0": 0.8, "0/−1": 1.42}, "window": [0.5, 2.03], "at_the_core": {"+1/−1": 1.35}, "binding_eV_with_the_Fermi_level_at_the_window's_ends": [1.83, 1.36]}, "HSE06": {"crystal's_gap": 3.21, "in_the_perfect_crystal": {"+2/+1": 0.45, "+1/0": 0.85, "0/−1": 1.62}, "window": [0.65, 2.76], "binding_eV_with_the_Fermi_level_at_the_window's_ends": [1.85, 1.38]}}, "by_place": {"about": "r²SCAN's binding at each unlike place that it relaxed, with the charge 0 there and in the perfect crystal.", "columns": ["x from the core's middle (Å)", "y", "the clean site's volume (% over the crystal's)", "nearest atoms", "binding (eV)"], "rows": [[2.6, -0.1, -2.6, "4 N at 1.93–2.19 Å", 1.28], [1.5, 1.3, 10.7, "5 N at 2.00–2.31 Å", 1.27], [-0.7, 2.6, 15.6, "3 N at 1.83–2.01 Å", 1.23], [-0.1, -0.4, 6.8, "3 N at 1.87 Å", 1.18], [3.8, 2.7, 4.4, "3 N at 1.82–1.97 Å", 1.07], [2.7, -0.1, -2.6, "4 N at 1.91–2.08 Å", 0.89], [1.4, -1.4, -8.3, "4 N at 1.82–1.98 Å", 0.73], [-12.1, 0.3, -1.0, "4 N at 1.94–1.99 Å", 0.04, "between the dislocations"]]}, "structures_in_r²SCAN": {"about": "Of the main states. Atoms are given in Å from the guest, with z along the line, and at the core y normal to {1-100}. The crystal's nearest neighbours are 1.95 Å apart. A Löwdin charge depends on its basis, and suits only a comparison of the two places.", "clean_core": {"period_ang": 5.18, "in_5.18_ang_of_line": {"rings_of_3_4_5_or_7_atoms": {}, "atoms_without_their_four_usual_neighbours": {"Ga bonded to 3 N": 1, "N bonded to 3 Ga": 1}}, "shortest_and_longest_bonds_ang": {"Ga–N": [1.82, 2.22]}, "least_and_greatest_bond_angle_deg": [90, 129]}, "at_the_core": {"ang_from_the_core's_middle": 2.3, "side": "away from the extra half-plane (stretched)", "clean_site's_Voronoi_volume_percent_over_the_crystal's": 15.6, "clean_site's_neighbours": {"N": 4}, "electron's_potential_energy_at_the_clean_site_over_the_far_atoms'_eV": -0.58, "nearest_atoms": "4 N at 2.12–2.31 Å", "ang_off_its_site": 0.13, "host_atoms_that_moved_over_0.3_bonds": 0, "Lowdin_charge_e": 1.34, "moment_added_to_the_cell_muB": 5.0, "guest's_Hirshfeld_moment_muB": 4.43, "charge_correction_eV": 0.04, "atoms": ["Mn 0.00 0.00 0.00", "N 0.00 0.07 2.12", "N 0.00 2.05 -0.59", "N -2.07 -0.75 -0.61", "N 2.08 -0.78 -0.61", "Ga 0.03 -2.97 0.14", "N -0.01 0.09 -3.13", "Ga 0.00 1.96 -2.53", "Ga 0.00 1.93 2.63", "Ga -1.88 -0.73 2.60", "Ga 1.89 -0.76 2.60", "Ga -1.98 -0.73 -2.56", "Ga 1.69 2.88 0.03", "Ga 2.00 -0.77 -2.56", "Ga -1.68 2.90 0.03", "N 0.03 -2.76 1.95"]}, "in_the_perfect_crystal": {"nearest_atoms": "4 N at 1.92–2.01 Å", "ang_off_its_site": 0.01, "host_atoms_that_moved_over_0.3_bonds": 0, "Lowdin_charge_e": 1.42, "moment_added_to_the_cell_muB": 4.0, "guest's_Hirshfeld_moment_muB": 3.55, "relaxation_volume_from_the_cell's_pressure_ang3": 1.3, "atoms": ["Mn 0.00 0.00 0.00", "N -0.01 -0.01 1.92", "N -1.63 -0.93 -0.61", "N 1.65 -0.93 -0.64", "N 0.01 1.90 -0.65", "Ga -1.59 -0.91 -2.58", "Ga 0.00 1.86 2.57", "Ga 1.61 -0.92 2.57", "Ga 1.61 -0.91 -2.59", "Ga -1.61 -0.92 2.59", "Ga -1.59 -2.76 0.01", "Ga 0.01 1.86 -2.59", "Ga 1.61 -2.75 0.00", "Ga -1.58 2.78 -0.01", "Ga -3.20 0.01 0.00", "Ga 1.61 2.78 -0.01", "Ga 3.21 0.01 -0.01", "N 0.01 0.01 -3.22"]}}, "notes_on_the_results": {"doubts": ["With the guest replaced by Ga again, the dislocation relaxed up to 0.41 eV below the clean cell in r²SCAN. In every method such a fall is taken off the binding of each state whose core has changed in that way, which the main one's hasn't. A state that is only about halfway there is unsure by the whole fall, and a level includes any difference between its two charges' falls."]}, "run_times": ["r²SCAN relaxation of the host alone in the dipole's cell, with a search for lower electronic states, in our DFT code (680 atoms): 1,029 s on 32 vCPUs (AMD EPYC).", "a search of a defect's sites and shapes, with the learned potential PET-OMat, 2 runs (672 to 680 atoms): 128 to 196 s each on 16 vCPUs (AMD EPYC).", "r²SCAN relaxation of the defect in the dipole's cell, with a search for lower electronic states, in our DFT code, 24 runs (680 atoms): 71 to 166 s each on one H100.", "relaxations with a learned potential, and not DFT, 10 runs (672 to 680 atoms): 5 to 19 s each on one shared H100.", "r²SCAN relaxation of the host after the guest has left, in the dipole's cell, with a search for lower electronic states, in our DFT code, 5 runs (680 atoms): 40 to 53 s each on one H100.", "HSE06 single point of the defect in the dipole's cell, with a search for lower electronic states, in our DFT code, 3 runs (680 atoms): 145 to 236 s each on one H100.", "HSE06 single point of the host alone in the dipole's cell, with a search for lower electronic states, in our DFT code (680 atoms): 77 s on one H200.", "HSE06 single point of the host after the guest has left, in the dipole's cell, with a search for lower electronic states, in our DFT code (680 atoms): 86 s on one H100.", "r²SCAN relaxation of carriers that the clean core traps, in the dipole's cell, with a search for lower electronic states, in our DFT code, 2 runs (680 atoms): 3,060 to 13,334 s each on 32 vCPUs (AMD EPYC).", "r²SCAN relaxation of carriers that the clean core traps, in the dipole's cell, with a search for lower electronic states, in our DFT code, 7 runs (680 atoms): 47 to 89 s each on one H100.", "HSE06 single point of carriers that the clean core traps, in the dipole's cell, with a search for lower electronic states, in our DFT code (680 atoms): 86 s on one H100.", "dielectric-dependent r²SCAN hybrid single point of the defect in the dipole's cell, with a search for lower electronic states, in our DFT code (680 atoms): 189 s on one H100.", "dielectric-dependent r²SCAN hybrid single point of the host alone in the dipole's cell, with a search for lower electronic states, in our DFT code (680 atoms): 110 s on one H100.", "r²SCAN relaxation of the host alone in the perfect supercell, with a search for lower electronic states, in our DFT code (672 atoms): 531 s on 32 vCPUs (AMD EPYC).", "r²SCAN relaxation of the defect in the perfect supercell, with a search for lower electronic states, in our DFT code, 2 runs (672 atoms): 6,752 to 7,991 s each on 32 vCPUs (Intel Xeon).", "r²SCAN relaxation of the defect in the perfect supercell, with a search for lower electronic states, in our DFT code, 4 runs (672 atoms): 91 to 178 s each on one H100.", "HSE06 single point of the defect in the perfect supercell, with a search for lower electronic states, in our DFT code, 4 runs (672 atoms): 112 to 298 s each on one H100.", "HSE06 single point of the host alone in the perfect supercell, with a search for lower electronic states, in our DFT code (672 atoms): 81 s on one H100.", "dielectric-dependent r²SCAN hybrid single point of the defect in the perfect supercell, with a search for lower electronic states, in our DFT code (672 atoms): 422 s on one H100.", "dielectric-dependent r²SCAN hybrid single point of the host alone in the perfect supercell, with a search for lower electronic states, in our DFT code (672 atoms): 99 s on one H200."]}